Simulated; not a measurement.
{"formula": "Sb2Se3", "space_group": "Pnma", "property": "point defect", "of": {"defect": "Se on Sb's site", "site": ["Sb", "4c", 0.2453, 0.25, 0.442]}, "method": {"name": "r²SCAN+rVV10 supercell at one k-point, searched from several starting structures in PBEsol, corrected for its size, and set against HSE06's band edges", "program": "VASP 6.6.1, with our DFT code for the band edges and the permittivity, and pydefect 0.10.1 for the correction"}, "notes": ["Charges from +1 to −3 were calculated, in a supercell of 60 atoms whose images lie 11.5 Å apart. There, at one mean-value k-point, away from Γ, VASP relaxed 21 defect structures with PBEsol, and then, with r²SCAN+rVV10, the best at each charge that the defect held. A relaxation stops, often at its first step in the second functional, once it is predicted to gain under 4 meV more in the first or 8 meV in the second, and that gain is counted. One that runs out of steps may have up to 50 meV left. The size correction (after Kumagai and Oba) uses a static permittivity of 11.5 to 16.3 by axis. Of two sites it is on the one that is lowest at a charge of +1, by 0.03 eV in PBEsol. Its other charges were started only there, and on another site its levels may differ.", "Only the nearest neighbours are listed, so longer bonds may be left out.", "The remaining notes are on the crystal's structure and ground state.", "A crystal with this formula and space group has been made, but this one began from another, predicted structure, and needn't have the same arrangement of atoms.", "Without spin–orbit coupling, a narrow gap in r²SCAN+rVV10 of a compound of Sb, Te, Hg or Tl can be too wide as well as too narrow."], "caution": "Some of these results are doubtful; see the notes after them.", "values": {"stable_charges": null, "transition_levels": null, "formation_energy_with_fermi_level_at_valence_band_top_eV": null, "formation_energy_with_fermi_level_in_mid_gap_eV": null}, "structure": {"cell": {"a": 12.557, "b": 3.818, "c": 12.446}, "sites": [["Sb", "4c", 0.0339, 0.25, 0.2383], ["Sb", "4c", 0.2453, 0.25, 0.442], ["Se", "4c", 0.1109, 0.25, 0.961], ["Se", "4c", 0.2403, 0.25, 0.2336], ["Se", "4c", 0.485, 0.25, 0.8837]], "relaxed_in": "r²SCAN+rVV10", "starting_structure": "a calculated one from the Alexandria database"}, "ground_state": {"method": "r²SCAN+rVV10", "program": "our DFT code", "energy_above_hull_meV_per_atom": 67, "magnetic_order": "none"}, "notes_on_the_results": {"notes": ["The perfect crystal gains by a distortion that a defect or a carrier set off in another calculation, so it is probably unstable at 0 K, and these numbers are for the undistorted form.", "The band edges are HSE06's, by our DFT code, 0.9 eV apart. Aligned by the mean electrostatic potential, HSE06's valence-band top lies 0.15 eV below r²SCAN+rVV10's, and its conduction-band bottom 0.17 eV above r²SCAN+rVV10's, whose gap is 0.56 eV with the supercell's settings. These values leave out spin–orbit coupling, which narrows the ground state's gap by 0.07 eV. Unless it is said below, a deep level stays put while those edges move, so its depth changes by that edge's shift.", "The defect's levels aren't settled, since at a charge of −3 the whole cell rearranged. Started from the same rearrangement, the perfect supercell gains nothing that matters in PBEsol, so the rearrangement is the defect's own, and reaches too far for this cell.", "The study goes on without counting those runs of the defect, so none of the numbers below is settled. That leaves no calculated state at a charge of −3, though one there may be stable. It may lie far lower, so any formation energy below may be far too high, and any charge beyond those that were calculated is a guess. As the Fermi level rises through the gap, the defect's charge goes from +1 to 0, then −1. (+1/0) lies 0.27 eV above the valence-band top and 0.61 eV below the conduction-band bottom. (0/−1) lies 0.33 eV above the valence-band top and 0.56 eV below the conduction-band bottom. A missing state could only deepen the donor level.", "At a charge of +1, it has 3 Se at 2.41 to 2.81 Å, where Sb had 3 Se at 2.59 to 2.64 Å, and lies 0.4 Å off the site, and two Se have formed a bond of 2.68 Å. At a charge of 0, with one unpaired electron and 70% of the atoms' spin on two Se, it has 2 Se at 2.37 Å, where Sb had 3 Se at 2.59 to 2.64 Å (of which 1 Se is now 2.98 Å away), and lies 0.5 Å off the site. At a charge of −1, it has 2 Se at 2.37 to 2.44 Å, where Sb had 3 Se at 2.59 to 2.64 Å (of which 1 Se is now 3.15 Å away), and lies 1.3 Å off the site, and one Se atom has moved 0.8 Å away from the defect's site.", "Formation energy, not settled: 1.47 eV with the Fermi level in mid-gap (1.31 eV at the valence-band top and 1.02 eV at the conduction-band bottom), under the conditions of growth that favour the defect most, with chemical potentials, counted from the elements at 0 K, of −0.26 eV for Se and −0.20 eV for Sb, in equilibrium with solid SbSe₂ (structure by analogy) and solid Sb₈Se₉ (structure by analogy). These energies put the crystal 17 meV per atom above its competing phases of other formulas, which is within the functional's error, so it is taken as level with them, which narrows the chemical potentials' range or fixes them.", "At a charge of 0 the defect can capture an electron from the conduction-band bottom, which frees 0.56 eV. Its luminescence isn't settled, since its levels aren't, so these numbers are only for information. The atoms then move, by 11.7 amu^½ Å in mass-weighted distance, and give 0.46 eV to phonons, so the emission peaks at 0.10 eV. Of that relaxation, 0.05 eV is the correction for the cell's size, mostly for the ions' polarisation beyond it. The motion and its forces are only those within the cell. By the forces that set off that motion, the phonons' mean energy is 13 meV, and so the Huang–Rhys factor is 36. That makes the band 0.18 eV wide at half its height in the cold, and 0.36 eV at 300 K. The two states' parabolas cross 0.01 eV up, which is the classical barrier to capture without light. Any error in HSE06's gap passes into these energies.", "At a charge of −3 at least one starting structure didn't settle, or rearranged the whole cell, and is left out.", "These further numbers aren't settled. A state at a charge of −3 isn't counted, since the whole cell rearranged. If it is counted, then by r²SCAN+rVV10's own states, at +1, 0, −1, −2 and −3, the uncounted state at a charge of −3 misses being stable by 0.27 eV.", "The remaining notes are on the crystal's structure and ground state.", "The crystal lies 67 meV per atom above another structure of this formula, a measured one (COD 1537807) in space group Pnma too but with its atoms arranged differently."], "on_the_method": {"known_error": "This sort of defect wasn't checked systematically, but donors' levels deeper than 0.1 eV were 0.4 eV from measured ones on average, and anion vacancies' 0.6 eV; formation energies were 0.5 eV off for Schottky and Frenkel pairs, nearly all in halides, and a like calculation of neutral oxygen vacancies was 0.8 eV off."}}, "run_times": {"this_property": ["Our DFT code, r²SCAN single point (20 atoms, 20 k-points): 20 s on 4 vCPUs (AMD EPYC).", "Our DFT code, r²SCAN single point (20 atoms, 90 k-points): 13 s on 16 vCPUs (AMD EPYC).", "Our DFT code, r²SCAN single point with band energies (20 atoms, 40 k-points, bands at 74 k-points): 32 s on 16 vCPUs (AMD EPYC).", "Our DFT code, r²SCAN single point with band energies, 2 runs (20 atoms, bands at 4 k-points): 17 s (32 k-points) and 30 s (40 k-points) on 4 vCPUs (AMD EPYC).", "Our DFT code, HSE06 single point with band energies (20 atoms, 32 k-points, bands at 1 k-point): 3.0 min on 32 vCPUs (AMD EPYC).", "Our DFT code, r²SCAN DFPT Γ-point phonons, permittivity and Born charges with their ground state (20 atoms, 90 k-points, further k-points of its own for the field's response): 4.6 min on 16 vCPUs (Intel Xeon).", "pydefect, finite-size charge corrections, 27 runs: 2 to 4 s each on 4 vCPUs, summing to 67 s.", "Its runs, timed or not, include those on the perfect crystal, and any on an element, but not those behind its hull of competing phases."]}}